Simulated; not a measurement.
{"formula": "RhPdGe2", "space_group": "Pmn2_1", "property": "electric field gradients and quadrupole couplings", "method": {"name": "r²SCAN", "program": "our DFT code", "known_error": "In our tests on 74 crystals, 83 quadrupole couplings of various elements lay typically 10% from the measured ones, and within 25% four times in five, though small ones can be far off."}, "notes": ["The gradients are for atoms at rest. Vzz is the tensor's principal value of largest size. A coupling is the size of eQVzz/h, for the isotope's tabulated quadrupole moment Q (Stone, IAEA, INDC(NDS)-0833, 2021). A site's number counts its element's sites in the structure's order.", "The gradient at Pd is what is left of large parts that cancel. In our repeats of gradients over 0.3 × 10²¹ V/m² that passed our other checks, our DFT code's and VASP's sizes differed by over a quarter at 3 of 36 sites of Pd and 12 of 55 of Pt."], "caution": "Some of these results are doubtful; see the notes after them.", "values": {"sites": {"Rh": {"Vzz_1e21_V_per_m2": -3.3, "asymmetry": 0.71}, "Pd": {"Vzz_1e21_V_per_m2": 4.67, "asymmetry": 0.15, "isotope": "105Pd", "quadrupole_coupling_size_MHz": 74.5, "highest_NQR_line_MHz": 22.3}, "Ge1": {"Vzz_1e21_V_per_m2": -4.18, "asymmetry": 0.29, "Vzz_axis": "towards a neighbouring Pd", "isotope": "73Ge", "quadrupole_coupling_size_MHz": 19.8, "highest_NQR_line_MHz": 3.28}, "Ge2": {"Vzz_1e21_V_per_m2": -9.9, "asymmetry": 0.62, "Vzz_axis": "towards a neighbouring Rh", "isotope": "73Ge", "quadrupole_coupling_size_MHz": 46.9, "highest_NQR_line_MHz": 7.57}}}, "structure": {"cell": {"a": 3.504, "b": 5.638, "c": 6.296}, "sites": [["Rh", "2a", 0, 0.2487, 0], ["Pd", "2a", 0, 0.7457, 0.1084], ["Ge", "2a", 0, 0.0574, 0.3782], ["Ge", "2a", 0, 0.5665, 0.7266]], "relaxed_in": "r²SCAN", "starting_structure": "a calculated one from the Open Quantum Materials Database"}, "ground_state": {"method": "r²SCAN", "program": "our DFT code", "energy_above_hull_meV_per_atom": 9, "magnetic_order": "none"}, "notes_on_the_results": {"notes": ["By Löwdin's projections, Ge1's p orbital along the axis of Vzz holds 0.95 electrons, and the two across it 0.87 each on average; Ge2's p orbital along the axis of Vzz holds 0.98 electrons, and the two across it 0.86 each on average. These counts move charge from anions to cations, so they compare only between sites with like neighbours, and to about 0.03 electron. In our tests an imbalance of under 0.2 electron followed the gradient poorly.", "At Rh and Pd, a coarser mesh of k-points may change the gradient by up to a quarter, or by 0.04 × 10²¹ V/m² where it is small.", "The remaining notes are on the crystal's structure and ground state.", "The crystal lies 9 meV per atom above another structure of this formula, one from OQMD in space group Pmc2_1."]}, "run_times": {"this_property": ["Our DFT code, r²SCAN single point with electric field gradients, 2 runs (8 atoms): 19 s (1,456 k-points) and 32 s (3,240 k-points) on 16 vCPUs (AMD EPYC).", "Our DFT code, r²SCAN single point (8 atoms, 672 k-points): 80 s on 4 vCPUs (Intel Xeon).", "Together these used 19 vCPU-minutes."]}}